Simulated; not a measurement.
{"formula": "BaBiO3", "space_group": "P2_1/c", "property": "band gap under pressure", "method": {"name": "r²SCAN, from cells of slightly less and more volume with the shape and atoms relaxed, at 0 K", "program": "dft", "known_error": "In our tests of r²SCAN on nine mostly stiff crystals without moments, the gap's dE/d ln V was on average 1.0 eV from the measured one and its dE/dP 7 meV per GPa, though a soft crystal's error per GPa can be many times that."}, "notes": ["The slopes leave out spin–orbit coupling, which can change them."], "caution": "Some of these results are doubtful; see the notes after them.", "values": {"gap_slope_with_pressure_meV_per_GPa": 0.9, "gap_slope_with_log_volume_eV": -0.1, "least_direct_gap_slope_with_log_volume_eV": -1.18, "hydrostatic_bulk_modulus_GPa": 118}, "measured": ["Measured on BaBiO3 (C2/m): bulk modulus 157 GPa (high-pressure X-ray diffraction)."], "structure": {"cell": {"a": 6.2, "b": 6.155, "c": 10.645, "beta": 125.31}, "sites": [["Ba", "4e", 0.243, 0.0103, 0.7491], ["Bi", "2a", 0, 0, 0], ["Bi", "2d", 0.5, 0, 0.5], ["O", "4e", 0.187, 0.2455, 0.461], ["O", "4e", 0.2127, 0.7295, 0.4616], ["O", "4e", 0.3102, 0.0071, 0.2395]], "relaxed_in": "r²SCAN", "starting_structure": "a measured one from the Crystallography Open Database"}, "ground_state": {"method": "r²SCAN", "program": "dft", "energy_above_hull_meV_per_atom": 0, "band_gap_eV": 0.31, "band_gap_with_spin_orbit_eV": 0.23, "magnetic_order": "none"}, "notes_on_the_results": {"notes": ["With 1% less and more volume (steps of 0.01 in ln V), and the shape and atoms relaxed, the pressure changes by +1.21 and −1.16 GPa, which is a bulk modulus of 118 GPa. Each 1% of volume changes a by 0.26%, b by 0.38% and c by 0.33%, and the angles too.", "The r²SCAN gap changes by 0 meV when squeezed and by −3 meV when stretched, so dE/d ln V is −0.10 eV and dE/dP is 0.9 meV per GPa. The two sides differ, so that slope is rough.", "The least direct gap changes by +10 meV when squeezed and by −14 meV when stretched, so its dE/d ln V is −1.18 eV and its dE/dP is 10.0 meV per GPa.", "Its elastic constants didn't settle whether the structure is mechanically stable, and these results are for it with its symmetry kept.", "A slope of under 1 eV in the volume is within the method's error, so even its sign is unsure.", "The remaining notes are on the crystal's structure and ground state.", "In r²SCAN, a gap as narrow as this crystal's is often half the real one, or less."]}, "run_times": {"this_property": ["r²SCAN relaxation in a fixed cell, 9 runs (20 atoms, 108 k-points): from 23 s (1 step) to 7.5 min (21 steps) on 16 vCPUs, summing to 17 min.", "r²SCAN single point with band energies, 3 runs (20 atoms, 72 k-points, bands at 51 k-points): 16 to 20 s each on 16 vCPUs (AMD EPYC), summing to 56 s.", "Together these used 4.9 vCPU-hours."]}}